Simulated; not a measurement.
{"formula": "CuNb3O8", "space_group": "P2_1/c", "property": "relaxed structure and ground state", "method": {"name": "rev-vdW-DF2", "program": "VASP 6.6.1", "in_general": "The crystal is relaxed with density functional theory in VASP, a plane-wave PAW code, using rev-vdW-DF2, a nonlocal van der Waals functional, with spin. DFT starts from a learned potential's guess (PET-MAD or PET-OMat) where that lies near the starting structure, and from the starting structure too where the guess goes far. A few collinear magnetic orders are tried wherever a moment survives, and the relaxation keeps the starting symmetry unless such an order lowers it. All this is at 0 K, for perfectly ordered crystals, without zero-point energy, spin–orbit coupling or a Hubbard U. VASP gives the energies, forces and stresses, and our own optimiser moves the atoms and the cell, with the stress corrected for the finite cutoff."}, "structure": {"cell": {"a": 7.536, "b": 5.071, "c": 15.32, "beta": 107.26}, "sites": [["Cu", "4e", 0.2427, 0.2452, 0.0807], ["Nb", "4e", 0.0144, 0.7464, 0.164], ["Nb", "4e", 0.2465, 0.7505, 0.4234], ["Nb", "4e", 0.4923, 0.2397, 0.3327], ["O", "4e", 0.0045, 0.0716, 0.0986], ["O", "4e", 0.085, 0.5801, 0.7846], ["O", "4e", 0.1474, 0.0753, 0.4533], ["O", "4e", 0.235, 0.6057, 0.1553], ["O", "4e", 0.2772, 0.0773, 0.8452], ["O", "4e", 0.3514, 0.6038, 0.5385], ["O", "4e", 0.4165, 0.0742, 0.218], ["O", "4e", 0.4578, 0.5725, 0.8994]], "relaxed_in": "rev-vdW-DF2", "starting_structure": "a calculated one from the Materials Project", "before_relaxation": {"space_group": "P2_1/c", "cell": {"a": 7.662, "b": 5.101, "c": 15.563, "beta": 107.17}, "sites": [["Cu", "4e", 0.2339, 0.2418, 0.0778], ["Nb", "4e", 0.0171, 0.7404, 0.1649], ["Nb", "4e", 0.2486, 0.7458, 0.4241], ["Nb", "4e", 0.492, 0.2355, 0.3327], ["O", "4e", 0.0027, 0.067, 0.0993], ["O", "4e", 0.0844, 0.585, 0.784], ["O", "4e", 0.1484, 0.0722, 0.4522], ["O", "4e", 0.2338, 0.5978, 0.1534], ["O", "4e", 0.2803, 0.0804, 0.8453], ["O", "4e", 0.348, 0.5996, 0.5389], ["O", "4e", 0.4165, 0.0695, 0.2192], ["O", "4e", 0.4578, 0.5749, 0.9]]}}, "values": {"volume_Å3_per_atom": 11.65, "density_g_per_cm3": 5.59, "formation_energy_eV_per_atom": -2.499, "band_gap_eV": 0.79, "least_direct_gap_eV": 0.88, "magnetic_order": "none"}, "notes_on_the_results": {"notes": ["Relaxed CuNb₃O₈: space group P2_1/c, 48 atoms in the primitive cell, 11.65 Å³ per atom, 5.59 g/cm³", "Neighbours: Cu has 6 O at 2.08 to 2.37 Å [CuO₆ octahedron, uneven bonds, angles 77 to 104°]. Nb1 has 6 O (5 at 1.85 to 2.07 and 1 at 2.34 Å) [NbO₆ octahedron, uneven bonds, angles 76 to 104°]. Nb2 and Nb3 have 6 O at 1.86 to 2.28 Å [NbO₆ octahedron, uneven bonds, angles 76 to 106°]. O1, O3 and O7 have 2 Nb at 1.88 to 2.07 Å and 1 Cu at 2.08 to 2.29 Å. O2 and O5 have 3 Nb at 1.93 to 2.34 Å. O4 and O6 have 2 Nb (1 at 1.85 to 1.86 and 1 at 2.12 to 2.13 Å) and 1 Cu at 2.13 to 2.17 Å. O8 has 2 Nb at 1.94 and 1.96 Å (136° apart) and 1 Cu at 2.37 Å. The shortest Nb–Nb distance is 3.23 Å and Cu–Nb 3.24 Å.", "Formation energy: −2.499 eV per atom, from fcc Cu (space group Fm-3m), bcc Nb (space group Im-3m) and O₂ molecules.", "Magnetism: no moments. No lower state came from starting with parallel or opposed spins.", "Band gap (rev-vdW-DF2): 0.79 eV, indirect, from the zone-boundary point k = (0.5, 0.5, −0.5) to a point near k = (0, 0.26, 0). The least direct gap is 0.88 eV, at a point near k = (0, 0.35, 0). Here k is in the reciprocal axes of the conventional cell."]}, "run_times": {"this_calculation": ["The learned potential PET-MAD, first guess at the structure, which DFT may not use (48 atoms): 20 s on 4 vCPUs (Intel Xeon).", "VASP, rev-vdW-DF2 single point, 5 runs (48 atoms): from 5.7 min (18 k-points, light settings) to 19 min (48 k-points) on 32 vCPUs (AMD EPYC), summing to 54 min.", "The learned potential PET-OMat, finite-difference Hessian to precondition DFT's relaxation (48 atoms): 18 s on 4 vCPUs (AMD EPYC).", "VASP, rev-vdW-DF2 relaxation (48 atoms, 18 k-points, 4 steps): 21 min on 32 vCPUs (Intel Xeon).", "VASP, rev-vdW-DF2 single point with band energies (48 atoms, 36 k-points, bands at 162 k-points): 43 min on 32 vCPUs (AMD EPYC).", "Together these used 63 vCPU-hours."]}}